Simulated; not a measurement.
{"formula": "Mg2GeSe4", "space_group": "I-42m", "property": "lattice thermal conductivity", "of": {"temperature_K": 300}, "method": {"name": "the phonons' Boltzmann equation with three-phonon, four-phonon and isotope scattering, and wave-like tunnelling between branches, on forces from r²SCAN+rVV10", "program": "The DFT code, phono3py 4.13 and FourPhonon 1.3, with our own scripts for the force constants", "known_error": "In our test of r²SCAN near 300 K on 44 crystals that are bonded in three dimensions, it lay typically 13% above single crystals' measured values and 50% above polycrystals', and one in ten was off by a factor of 2."}, "notes": ["The crystal is taken as perfectly ordered, and any mixing of its elements on one kind of site, as in a solid solution, would usually lower the conductivity, and greatly if their masses differ widely.", "The conductivity is a mean over directions, for the perfect lattice as it is at 0 K, whether or not that survives to this temperature.", "The force constants were fitted to the forces in 148 randomly displaced supercells, with Born charges found by perturbation theory with r²SCAN.", "The strongest bonds set the cubic forces' share, which says little of a loosely held atom.", "The carriers' medians are weighted by the heat that each mode carries, and that of the free path needn't be the product of the other two. These medians follow whichever modes still carry the heat, so more scattering can raise them.", "Branches are counted from the lowest at each wavevector.", "The phonons' mesh has 1,694 wavevectors, and a listed mode's share of the heat is that of all its equivalent wavevectors together. The modes nearest Γ also stand for the longer waves that the mesh misses, so their shares, and those of the lowest frequencies, depend on the mesh.", "Tunnelling between branches is in the conductivity, and is left out of the shares of the heat and of the medians.", "Wavevectors q are in the reciprocal axes of the conventional cell.", "The remaining notes are on the crystal's structure and ground state.", "The gap in r²SCAN+rVV10 is typically 20 to 30% too narrow, by our tests."], "caution": "The crystal's structure or ground state is in some doubt; see the notes after the results.", "values": {"conductivity_W_per_m_K": 4.0, "conductivity_by_axis_W_per_m_K": {"a": 3.4, "b": 3.4, "c": 5.1}, "isotopically_pure_conductivity_W_per_m_K": 4.1, "conductivity_in_100_nm_grains_W_per_m_K": 2.7, "conductivity_by_axis_within_one_100_nm_grain_W_per_m_K": {"a": 2.3, "b": 2.3, "c": 3.3}, "frequency_below_which_heat_is_carried_in_100_nm_grains_cm-1": {"50%": 45, "90%": 133}, "percent_of_heat_by_the_lowest_three_branches_in_100_nm_grains": 64, "lattice_thermal_diffusivity_mm2_per_s": 2.8, "isochoric_heat_capacity_MJ_per_m3_K": 1.42, "heat_carriers": {"median_free_path_nm": 36, "median_speed_km_per_s": 1.8, "median_lifetime_ps": 18, "percent_of_heat_capacity_that_carries_half_the_heat": 2.0}, "frequency_below_which_heat_is_carried_cm-1": {"50%": 38, "90%": 106}, "percent_of_heat_by_frequency_cm-1": {"0 to 20": 20, "20 to 40": 35, "40 to 60": 19, "60 to 80": 5, "80 to 100": 9, "100 to 120": 5, "120 to 140": 2, "140 to 160": 2, "over 160": 4}, "percent_of_heat_by_branch": {"1": 30, "2": 27, "3": 18, "4": 2, "5": 2, "6": 5, "7 to 21": 17}, "modes_that_carry_the_most_heat": [{"branch": 3, "at": "q = (1/11, 0, 1/7)", "equivalent_wavevectors": 8, "frequency_cm-1": 26, "speed_km_per_s": 3.6, "lifetime_ps": 49, "percent_of_heat": 2.6}, {"branch": 3, "at": "q = (1/11, 0, 0)", "equivalent_wavevectors": 4, "frequency_cm-1": 18, "speed_km_per_s": 3.4, "lifetime_ps": 76, "percent_of_heat": 2.2}, {"branch": 2, "at": "q = (1/11, 0, 1/7)", "equivalent_wavevectors": 8, "frequency_cm-1": 16, "speed_km_per_s": 2.3, "lifetime_ps": 94, "percent_of_heat": 2.1}, {"branch": 2, "at": "q = (1/11, 0, 0)", "equivalent_wavevectors": 4, "frequency_cm-1": 11, "speed_km_per_s": 2.3, "lifetime_ps": 160, "percent_of_heat": 2.1}, {"branch": 3, "at": "q = (0, 0, 1/7)", "equivalent_wavevectors": 2, "frequency_cm-1": 15, "speed_km_per_s": 3.1, "lifetime_ps": 160, "percent_of_heat": 1.8}, {"branch": 3, "at": "q = (1/11, 1/11, 1/7)", "equivalent_wavevectors": 8, "frequency_cm-1": 32, "speed_km_per_s": 3.4, "lifetime_ps": 32, "percent_of_heat": 1.4}, {"branch": 1, "at": "q = (2/11, 1/11, 1/7)", "equivalent_wavevectors": 16, "frequency_cm-1": 21, "speed_km_per_s": 2.2, "lifetime_ps": 44, "percent_of_heat": 1.3}, {"branch": 1, "at": "q = (1/11, 1/11, 1/7)", "equivalent_wavevectors": 8, "frequency_cm-1": 12, "speed_km_per_s": 1.9, "lifetime_ps": 97, "percent_of_heat": 1.3}], "heat_capacity_weighted_anharmonic_linewidth_percent_of_frequency": 1.2, "cubic_forces_at_classical_thermal_displacements_percent_of_harmonic": 19, "four_phonon_percent_of_heat_carrying_phonons_scattering": 10, "tunnelling_percent_of_conductivity": 2}, "structure": {"cell": {"a": 6.124, "c": 10.111}, "sites": [["Mg", "4d", 0, 0.5, 0.25], ["Ge", "2a", 0, 0, 0], ["Se", "8i", 0.2382, 0.2382, 0.113]], "relaxed_in": "r²SCAN+rVV10", "starting_structure": "a calculated one from the Alexandria database"}, "ground_state": {"method": "r²SCAN+rVV10", "program": "dft", "energy_above_hull_meV_per_atom": 58, "magnetic_order": "none"}, "notes_on_the_results": {"notes": ["The conductivity would be 12% higher without four-phonon scattering, and 1% lower in the relaxation-time approximation.", "Our own correction for the longest sound waves, which phono3py's mesh samples poorly, gives 8% of the conductivity.", "The grains' walls are taken to scatter every phonon. The conductivity in grains includes 0.10 W/(m K) of tunnelling, which was calculated again with the walls' scattering added to the modes' widths. The values by axis within one grain include tunnelling.", "By the fitted force constants, the lowest optical mode at Γ is 66 cm⁻¹, with 90% of its kinetic energy on Se; and the lowest mode of the waves that double the cell, at q = (1/2, 1/2, 0), is 35 cm⁻¹, with 72% of its kinetic energy on Se, 15% on Mg and 14% on Ge. Under 40 cm⁻¹ the fit can be off by tens of cm⁻¹, and can hide a weak instability. A mode can be low because its atoms are heavy, so these shares needn't show which atom is held most loosely.", "A separate calculation of its harmonic spectrum, by frozen waves, found no imaginary mode at its own wavevectors.", "The remaining notes are on the crystal's structure and ground state.", "The crystal lies 58 meV per atom above another structure of this formula, one from the Materials Project in space group Pnma."]}, "run_times": {"this_property": ["Drawing of randomly displaced supercells: 1 s on 4 vCPUs (Intel Xeon).", "r²SCAN+rVV10 single point, 108 runs: from 4 s (35 atoms, 2×2×2 k-mesh) to 20 s (35 atoms, 12 k-points) on 16 vCPUs, summing to 18 min.", "r²SCAN+rVV10 single point, 44 runs: from 12 s (21 atoms, 9 k-points) to 27 s (28 atoms, 2×2×2 k-mesh) on 4 vCPUs (Intel Xeon), summing to 14 min.", "r²SCAN DFPT permittivity and Born charges with their ground state (7 atoms, 75 k-points, further k-points of its own for the field's response): 48 s on 4 vCPUs (Intel Xeon).", "phono3py and FourPhonon, phonon Boltzmann transport with three-phonon scattering and randomly sampled four-phonon processes, after a fit of force constants to given forces (7 atoms, 1,694 three-phonon q-points): 4.8 min on 16 vCPUs (Intel Xeon).", "Together these used 6.9 vCPU-hours."]}}